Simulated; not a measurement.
{"formula": "CoRhTeO6", "space_group": "P-31c", "property": "electric field gradients and quadrupole couplings", "method": {"name": "r²SCAN+U (U = 2.3 eV on Co)", "program": "dft", "known_error": "In our tests on 74 crystals, none a known magnet or with a U, 83 quadrupole couplings lay typically 10% from the measured ones, but small ones can be far off, and in four salts with nearly degenerate d orbitals Fe's Mössbauer splittings were mostly 1.6 to 3 times too large."}, "notes": ["The gradients are for atoms at rest. Vzz is the tensor's principal value of largest size. A coupling is the size of eQVzz/h, for the isotope's tabulated quadrupole moment Q (Stone, IAEA, INDC(NDS)-0833, 2021).", "Spin–orbit coupling is left out, which can move the gradients at and beside Te. In our tests it moved some heavy elements' by next to nothing, and Bi's in Bi₂Se₃ by over half.", "The gradients are those of the magnetic state, whose order, uneven filling of the orbitals or slight distortion can give a site a gradient or an asymmetry that the structure's symmetry forbids. Where it makes a site's atoms differ, the largest is given. An NQR line leaves out the hyperfine field of that order, which would split it.", "The remaining notes are on the crystal's structure and ground state.", "The magnetic orders were compared without spin–orbit coupling, which is strong on Rh, and can change which is lowest.", "r²SCAN+U can choose the wrong magnetic order, or give one to a crystal that really has none."], "caution": "Some of these results are doubtful; see the notes after them.", "values": {"sites": {"Co": {"Vzz_1e21_V_per_m2": 8.78, "asymmetry": 0.0, "Vzz_axis": "along c", "isotope": "59Co", "quadrupole_coupling_size_MHz": 89.2, "highest_NQR_line_MHz": 19.1}, "Rh": {"Vzz_1e21_V_per_m2": 6.22, "asymmetry": 0.01}, "Te": {"Vzz_1e21_V_per_m2": 5.82, "asymmetry": 0.01}, "O": {"Vzz_1e21_V_per_m2": -11.3, "asymmetry": 0.51, "isotope": "17O", "quadrupole_coupling_size_MHz": 6.99, "highest_NQR_line_MHz": 2.0}}}, "structure": {"cell": {"a": 5.115, "c": 8.774}, "sites": [["Co", "2b", 0, 0, 0], ["Rh", "2c", "1/3", "2/3", 0.25], ["Te", "2d", "2/3", "1/3", 0.25], ["O", "12i", 0.0064, 0.3516, 0.6313]], "relaxed_in": "r²SCAN+U (U = 2.3 eV on Co)", "starting_structure": "a calculated one from the Alexandria database"}, "ground_state": {"method": "r²SCAN+U", "program": "dft", "energy_above_hull_meV_per_atom": 64, "magnetic_order": "ferromagnetic", "kind_of_order_is_decided_in_this_method": false}, "notes_on_the_results": {"notes": ["By Löwdin's projections, Co's d orbitals hold 7.16 electrons, and dxy + dx²−y² − (dxz + dyz)/2 − dz² is +0.32, with z along the axis of Vzz. These counts move charge from anions to cations, so they compare only between sites with like neighbours, and to about 0.03 electron. A positive imbalance makes Vzz more positive, but uneven p orbitals, which aren't counted, often outweigh it.", "At Rh, Te and O, a coarser mesh of k-points may change the gradient by up to a quarter, or by 0.04 × 10²¹ V/m² where it is small.", "The remaining notes are on the crystal's structure and ground state.", "The magnetic order is undecided, since the lowest states are too close to rank with confidence.", "The electrons with a U may settle in several states, and this is the lowest that a search found in this cell.", "The crystal comes out as a metal with its U, which suits insulators: a U favours moments, and an order of charges or orbitals that would open a gap can be missed."]}, "run_times": {"this_property": ["r²SCAN+U single point with electric field gradients, 2 runs (18 atoms, spin-polarised): 59 s (432 k-points) and 2.3 min (960 k-points) on 16 vCPUs (AMD EPYC).", "r²SCAN+U single point (18 atoms, 432 k-points, spin-polarised): 1.9 min on 16 vCPUs (AMD EPYC).", "Together these used 82 vCPU-minutes."]}}